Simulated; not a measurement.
{"formula": "KLiNp2Cl8", "space_group": "P-1", "property": "Mössbauer parameters", "of": {"nucleus": "237Np"}, "method": {"name": "r²SCAN", "program": "dft", "known_error": "In our tests its isomer shifts missed 6 measured ones by 6 mm/s on average, of a range of 92."}, "notes": ["The parameters are for atoms at rest. They are calculated with harder PAW data than usual. Velocities are for the γ ray of 59.54 keV. They are calculated without the U, on the structure and in the magnetic order that r²SCAN+U gave. The coupling is eQVzz, for the ground level's tabulated quadrupole moment Q of +3886 mb (Stone, IAEA, INDC(NDS)-0833, 2021).", "The isomer shift is against NpAl₂, from the density at the nucleus by a straight line that is fitted to the measured shifts of 6 sites. So few sites, of which only one is in a metal, make the known error itself unsure. The one of Np(VI) was missed by 16 mm/s when it was left out of the fit. We haven't compared this nucleus's calculated couplings with measured ones.", "Spin–orbit coupling is left out, which can move the gradients at and beside Np. In our tests it moved some heavy elements' by next to nothing, and Bi's in Bi₂Se₃ by over half.", "The gradients are those of the magnetic state, whose order, uneven filling of the orbitals or slight distortion can give a site a gradient or an asymmetry that the structure's symmetry forbids.", "The remaining notes are on the crystal's structure and ground state.", "The ground state's moments on neptunium are the spins alone, without the orbital moments that spin–orbit coupling brings. The real moments on neptunium, and their order, may be quite different, or they may vanish.", "With spin–orbit coupling a gap in r²SCAN+U is usually too narrow, so it needn't be nearer the real one than the gap without.", "r²SCAN+U can choose the wrong magnetic order, or give one to a crystal that really has none."], "caution": "The crystal's structure or ground state is in some doubt; see the notes after the results.", "values": {"sites": {"Np": {"isomer_shift_mm_per_s": 31, "quadrupole_coupling_mm_per_s": null}}}, "structure": {"cell": {"a": 6.422, "b": 6.623, "c": 8.6, "alpha": 90.55, "beta": 90.98, "gamma": 94.17}, "sites": [["K", "1a", 0, 0, 0], ["Li", "1b", 0, 0, 0.5], ["Np", "2i", 0.4998, 0.4991, 0.2589], ["Cl", "2i", 0.228, 0.1699, 0.2904], ["Cl", "2i", 0.2323, 0.1661, 0.719], ["Cl", "2i", 0.2756, 0.6618, 0.4983], ["Cl", "2i", 0.2851, 0.6415, 0.9985]], "relaxed_in": "r²SCAN+U (U = 1 eV on Np)", "starting_structure": "a calculated one from the Alexandria database"}, "ground_state": {"method": "r²SCAN+U", "program": "dft", "energy_above_hull_meV_per_atom": 92, "magnetic_order": "ferromagnetic", "kind_of_order_is_decided_in_this_method": false}, "notes_on_the_results": {"notes": ["At Np the calculation gives a quadrupole coupling eQVzz of +51.21 mm/s, from Vzz = +26.2 at 87° to its shortest bond (to Cl) and η = 0.67, with Vzz in 10²¹ V/m².", "No quadrupole coupling is given as a value, since the f shell may be partly filled, and this calculation can't be relied on for which of its orbitals are filled.", "No hyperfine field is given, since at Np it usually comes mostly from the 5f electrons' orbital moment, which needs spin–orbit coupling.", "The remaining notes are on the crystal's structure and ground state.", "The magnetic order is undecided, since the lowest states are too close to rank with confidence.", "The electrons with a U may settle in several states, and this is the lowest that a search found in this cell. An order of f orbitals can distort a crystal far more here than it really does."]}, "run_times": {"this_property": ["r²SCAN single point (12 atoms, 32 k-points, spin-polarised): 65 s on 4 vCPUs (Intel Xeon).", "r²SCAN single point (12 atoms, 108 k-points, spin-polarised): 2.1 min on 16 vCPUs (Intel Xeon).", "r²SCAN single point with electric field gradients (12 atoms, 108 k-points, spin-polarised, 800 eV cutoff): 75 s on 16 vCPUs (Intel Xeon).", "Together these used 58 vCPU-minutes."]}}